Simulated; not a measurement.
{"conductor": "Ir (fcc)", "boundary": "Σ65 (740)[001] symmetric tilt boundary", "disorientation_deg": 30.5, "series": ["The resistance of grain boundaries in Ir (fcc): symmetric tilt about [001]", "The resistance of the Σ65 (740)[001] symmetric tilt boundary in cubic conductors"], "method": "Landauer transmission at zero bias between two semi-infinite perfect crystals, from plane-wave PAW DFT in our DFT code, in r²SCAN, PBEsol, LAK (the meta-GGA of Lebeda, Aschebrock and Kümmel) and PBEsol+SOC (with spin–orbit coupling), all on one structure. The junction's potential comes from a slab of 205 atoms, with about 15 Å or more of each crystal, k-points that span 38 Å or more, a Gaussian smearing of 0.1 eV and no search for lower electronic states. Each crystal's potential comes from a bulk run of its own. The plane waves fade out smoothly around 570 eV in r²SCAN, 330 eV in PBEsol, 570 eV in LAK and 330 eV in PBEsol+SOC. The conductance per area, G, is averaged over the electrons' energies at 300 K, with the atoms at rest, and is summed over 241 inequivalent k-points in r²SCAN, which the program refined. With G₁ and G₂ the perfect crystals' ballistic conductances, the specific resistance is 1/G − (1/G₁ + 1/G₂)/2, a formula that takes the arriving electrons' directions to be randomised. 1 fΩ m² is 10⁻¹⁵ Ω m². In r²SCAN, PBEsol, LAK and PBEsol+SOC we left out the program's second self-consistent run, at 300 K and on refined k-points.", "structure_found_by": "The clean boundary is flat, ordered and at 0 K. 628 trials on interatomic potentials, ranked by the learned potential PET-MAD, proposed its forms. r²SCAN relaxed the best in a periodic bicrystal, whose boundaries are about 13 Å apart, and this is the lowest that ended soundly, or the simplest that ties with it. It was then set between two perfect crystals at r²SCAN's lattice, which were held at the offset of that bicrystal's grains, and r²SCAN relaxed the 19 Å between them again, in a slab with about 7 Å or more of each.", "tests": "On 15 ordered grain boundaries in 11 conductors, 25 Å of each crystal in the slab changed the resistance by at most 0.5%. Relaxing a region about 10 Å thicker around each of those boundaries changed its resistance by at most 2%. As a second code, SIESTA with TBtrans repeated 200 of our smaller ordered boundaries in PBEsol, on the same structures and by the same formula. Of those, 95 had a guest, and 183 were drawn at random. It gave no result on 2 more. Our DFT code's whole resistance differed from SIESTA's by a median 1.3%, and by at most 20%.", "lab_check": "This method missed its lab check. As a share of what measured polycrystals show for each boundary crossed, which is itself uncertain by up to twofold, the median resistance of clean coincidence boundaries was about 90% in Al, 20% in Cu and 20% in Ni. Against less certain measurements it was about 50% in Au and 80% in Mo. Aluminium's coherent twin resisted 9 times as much as in its one measurement, in each of two programs. Earlier studies by this method missed too, as real boundaries in bulk metals resisted more than the calculated ones.", "doubts": ["Some of these results are doubtful; see the notes after them."], "results": {"r²SCAN": {"specific_resistance_fOhm_m2": 0.545, "conductance_per_fOhm_m2": 0.9673, "perfect_crystal's_ballistic_conductance_per_fOhm_m2": 2.05, "percent_of_channels_reflected": 52.7, "program's_estimate_of_the_k_sum's_error_in_the_conductance_percent": 0.7}, "PBEsol": {"specific_resistance_fOhm_m2": 0.538, "conductance_per_fOhm_m2": 0.9785, "perfect_crystal's_ballistic_conductance_per_fOhm_m2": 2.06, "percent_of_channels_reflected": 52.6, "program's_estimate_of_the_k_sum's_error_in_the_conductance_percent": 0.8}, "LAK": {"specific_resistance_fOhm_m2": 0.57, "conductance_per_fOhm_m2": 0.9391, "perfect_crystal's_ballistic_conductance_per_fOhm_m2": 2.02, "percent_of_channels_reflected": 53.5, "program's_estimate_of_the_k_sum's_error_in_the_conductance_percent": 0.8}, "PBEsol+SOC": {"specific_resistance_fOhm_m2": 0.571, "conductance_per_fOhm_m2": 0.9223, "perfect_crystal's_ballistic_conductance_per_fOhm_m2": 1.95, "percent_of_channels_reflected": 52.7, "program's_estimate_of_the_k_sum's_error_in_the_conductance_percent": 0.9}}, "range_across_methods_as_percent_of_their_mean": 6.0, "resistivity_that_one_such_boundary_across_a_line_every_10_nm_would_add_uOhm_cm": {"r²SCAN": 5.45, "PBEsol": 5.38, "LAK": 5.7, "PBEsol+SOC": 5.71}, "copper_calculated_likewise": {"boundary": "Σ65 (740)[001] symmetric tilt boundary", "specific_resistance_fOhm_m2": {"r²SCAN": 0.134, "PBEsol": 0.132, "LAK": 0.137}, "this_boundary's_over_that": {"r²SCAN": 4.1, "PBEsol": 4.1, "LAK": 4.2}}, "the_boundary": {"about": "In r²SCAN, for the clean boundary in the periodic bicrystal. A bond joins atoms within 3.28 Å. An atom is disturbed if its neighbours lie, as a root mean square, over a tenth of the shortest bond from their places in either grain.", "lattice_constants_A": [3.845, 3.845, 3.845], "energy_J_m2": 1.933, "excess_volume_A3_per_A2": 0.4, "repeat's_area_A2": 59.6, "the_boundary's_plane_is": "no mirror or glide plane", "disturbed_atoms_per_nm2": 31.9, "net_bonds_missing_per_nm2": 18.5, "shortest_distances_A": {"bicrystal": {"Ir–Ir": 2.43}, "bulk": {"Ir–Ir": 2.72}}}, "its_electrons": {"method": "r²SCAN", "percent_reflected_at_0.15_eV_below_the_Fermi_level_at_it_and_0.15_eV_above": [54, 53, 52], "least_and_most_Bader_charge_e": {"between_the_crystals": {"Ir": [-0.04, 0.04]}, "in_the_lower_crystal": {"Ir": 0.0}}}, "structure": {"repeat_in_the_plane_A": [[3.845, 0.0, 0.0], [1.9225, 15.4996, 0.0]], "lower_crystal": {"fills_the_heights_below_A": 3.349, "vectors_A": [[-3.845, 0.0, 0.0], [1.9225, -15.4996, 0.0], [1.9225, -4.2922, 0.2385]], "atoms_A": [["Ir", 0.961, 4.926, 6.568]]}, "atoms_between_A": [["Ir", 4.806, 14.223, 3.472], ["Ir", 2.884, 9.942, 3.698], ["Ir", 0.961, 5.642, 3.935], ["Ir", 2.884, 1.34, 4.188], ["Ir", 2.884, 12.556, 4.439], ["Ir", 4.806, 8.271, 4.653], ["Ir", 2.884, 3.97, 4.884], ["Ir", 2.884, 15.172, 5.154], ["Ir", 4.806, 10.892, 5.394], ["Ir", 2.884, 6.593, 5.6], ["Ir", 0.961, 2.3, 5.839], ["Ir", 4.806, 13.514, 6.078], ["Ir", 2.884, 9.222, 6.288], ["Ir", 0.961, 4.911, 6.555], ["Ir", 2.884, 0.619, 6.826], ["Ir", 2.884, 11.851, 7.083], ["Ir", 0.961, 7.556, 7.262], ["Ir", 2.884, 3.247, 7.495], ["Ir", 2.884, 14.449, 7.782], ["Ir", 4.806, 10.19, 8.024], ["Ir", 2.884, 5.88, 8.226], ["Ir", 0.961, 1.57, 8.463], ["Ir", 4.806, 12.826, 8.742], ["Ir", 2.884, 8.532, 8.882], ["Ir", 0.961, 4.178, 9.165], ["Ir", 4.806, 15.384, 9.46], ["Ir", 2.884, 11.135, 9.701], ["Ir", 0.961, 6.828, 9.835], ["Ir", 2.884, 2.52, 10.109], ["Ir", 2.884, 13.744, 10.522], ["Ir", 4.806, 9.458, 10.67], ["Ir", 2.884, 5.14, 10.838], ["Ir", 0.961, 0.85, 11.08], ["Ir", 4.806, 12.046, 11.294], ["Ir", 2.884, 7.771, 11.367], ["Ir", 0.961, 3.51, 11.821], ["Ir", 0.961, 6.063, 12.468], ["Ir", 2.884, 10.175, 12.544], ["Ir", 2.884, 1.749, 12.552], ["Ir", 4.806, 14.375, 12.695], ["Ir", 2.884, 4.457, 13.556], ["Ir", 4.806, 11.723, 13.722], ["Ir", 2.884, 7.282, 13.744], ["Ir", 0.961, 0.495, 13.831], ["Ir", 4.806, 9.148, 14.311], ["Ir", 2.884, 13.46, 14.513], ["Ir", 2.884, 2.214, 14.968], ["Ir", 0.961, 6.503, 15.203], ["Ir", 2.884, 10.832, 15.268], ["Ir", 4.806, 15.093, 15.496], ["Ir", 0.961, 3.92, 15.698], ["Ir", 2.884, 8.194, 16.098], ["Ir", 4.806, 12.501, 16.246], ["Ir", 0.961, 1.277, 16.508], ["Ir", 2.884, 5.544, 16.784], ["Ir", 4.806, 9.856, 16.962], ["Ir", 2.884, 14.145, 17.201], ["Ir", 2.884, 2.974, 17.478], ["Ir", 0.961, 7.241, 17.749], ["Ir", 2.884, 11.539, 17.912], ["Ir", 2.884, 0.319, 18.133], ["Ir", 0.961, 4.598, 18.43], ["Ir", 2.884, 8.912, 18.689], ["Ir", 4.806, 13.201, 18.882], ["Ir", 0.961, 1.991, 19.119], ["Ir", 2.884, 6.277, 19.376], ["Ir", 4.806, 10.579, 19.586], ["Ir", 2.884, 14.855, 19.832], ["Ir", 2.884, 3.655, 20.116], ["Ir", 4.806, 7.965, 20.346], ["Ir", 2.884, 12.249, 20.554], ["Ir", 2.884, 1.029, 20.781], ["Ir", 0.961, 5.322, 21.036], ["Ir", 2.884, 9.633, 21.283], ["Ir", 4.806, 13.915, 21.511], ["Ir", 0.961, 2.702, 21.758], ["Ir", 2.884, 6.999, 21.987], ["Ir", 4.806, 11.293, 22.228], ["Ir", 0.961, 0.078, 22.459]], "upper_crystal": {"fills_the_heights_above_A": 22.588, "vectors_A": [[3.845, 0.0, 0.0], [-1.9225, 15.4996, 0.0], [-1.9225, 4.2922, 0.2385]], "atoms_A": [["Ir", 4.806, 10.573, 19.607]]}}, "notes_on_the_results": {"doubts": ["In the transmission's longer slab r²SCAN leaves a force of 0.12 eV/Å on a relaxed atom."]}, "run_times": ["r²SCAN relaxation between two leads, in our DFT code (137 atoms): 374 s on 32 vCPUs (AMD EPYC).", "r²SCAN transmission in our DFT code (205 atoms): 6,382 s on 32 vCPUs (AMD EPYC).", "PBEsol transmission in our DFT code (205 atoms): 3,481 s on 32 vCPUs (AMD EPYC).", "LAK transmission in our DFT code (205 atoms): 8,116 s on 32 vCPUs (AMD EPYC).", "PBEsol+SOC transmission in our DFT code (205 atoms): 2,044 s on one H100."]}